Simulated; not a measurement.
{"formula": "YbCo2", "space_group": "Fd-3m", "property": "shifts of the vibrations at Γ with pressure", "method": {"name": "harmonic modes at Γ, from force constants by displacements in r²SCAN, in cells with 2% less and more volume, with the shape and atoms relaxed, in the same magnetic order", "program": "The DFT code, with our own scripts for the modes and their slopes", "known_error": "In our only test on a metal, Sb, the slope was nearly twice the measured one, while in 14 insulators without moments, half of 62 measured slopes, all under 10 cm⁻¹ per GPa, were met within 0.4."}, "notes": ["A Grüneisen parameter is −d ln ν/d ln V, and a slope is that times the frequency over the bulk modulus, both at zero pressure and 0 K.", "In our tests, two codes' Grüneisen parameters differed by up to 0.15 for lines above 170 cm⁻¹, and mostly by up to 0.4 for those from 90 to 150, and none under 90 was compared. For a line near 90 cm⁻¹ that pressure softens fast, they were −5.9 and −4.4.", "In our tests on 20 non-magnetic metals in r²SCAN, 1.5 times the k-points along each axis changed the highest line's Grüneisen parameter by 3% or less in 18, and by 10 and 14% in the other two.", "The k-points can move a metal's low modes far: in our tests a denser mesh raised one by half in one metal, and made a large imaginary one real in another.", "The values leave out spin–orbit coupling.", "The remaining notes are on the crystal's structure and ground state.", "r²SCAN binds trivalent Yb too weakly, by about 0.6 eV for each Yb atom beyond its usual error, and divalent YbCl₂ by 0.4, in our tests against measurement. It also puts Yb's filled 4f levels too high, which narrows the gap of a compound of divalent Yb or closes it.", "r²SCAN can give a metal moments that are too large, or that the real one lacks, and can choose the wrong order."], "caution": "Some of these results are doubtful; see the notes after them.", "values": {"highest_mode_slope_cm-1_per_GPa": 6.0, "highest_mode_gruneisen_parameter": 2.7, "least_gruneisen_parameter_of_modes_from_50_cm-1": 0.36, "modes": [{"frequency_cm-1": 115, "symmetry": "T1u", "allowed_in": "infrared", "gruneisen_parameter": 2.1, "slope_cm-1_per_GPa": 2.1, "kinetic_energy_and_motion": "Co 71%, Yb 29%"}, {"frequency_cm-1": 122, "symmetry": "T2g", "allowed_in": "Raman", "gruneisen_parameter": 1.2, "slope_cm-1_per_GPa": 1.3, "kinetic_energy_and_motion": "Yb 100%"}, {"frequency_cm-1": 190, "symmetry": "Eu", "allowed_in": "neither Raman nor infrared", "gruneisen_parameter": 1.55, "slope_cm-1_per_GPa": 2.5, "kinetic_energy_and_motion": "Co 100%"}, {"frequency_cm-1": 198, "symmetry": "T2u", "allowed_in": "neither Raman nor infrared", "gruneisen_parameter": 0.36, "slope_cm-1_per_GPa": 0.6, "kinetic_energy_and_motion": "Co 100%"}, {"frequency_cm-1": 203, "symmetry": "T1u", "allowed_in": "infrared", "gruneisen_parameter": 2.24, "slope_cm-1_per_GPa": 3.9, "kinetic_energy_and_motion": "Co 89%"}, {"frequency_cm-1": 260, "symmetry": "A2u", "allowed_in": "neither Raman nor infrared", "gruneisen_parameter": 2.7, "slope_cm-1_per_GPa": 6.0, "kinetic_energy_and_motion": "Co 100%"}], "bulk_modulus_GPa": 117}, "structure": {"origin_choice": 2, "cell": {"a": 7.106}, "sites": [["Yb", "8a", 0.125, 0.125, 0.125], ["Co", "16d", 0.5, 0.5, 0.5]], "relaxed_in": "r²SCAN", "starting_structure": "a measured one from the Crystallography Open Database"}, "ground_state": {"method": "r²SCAN", "program": "dft", "energy_above_hull_meV_per_atom": 0, "magnetic_order": "ferromagnetic"}, "notes_on_the_results": {"notes": ["If it's really a metal, free electrons largely hide the infrared lines.", "A separate calculation of its harmonic spectrum, by frozen waves, found no imaginary mode at its own wavevectors.", "The remaining notes are on the crystal's structure and ground state.", "Spin–orbit coupling takes the ground state's density of states at the Fermi level from 1.10 to 1.49 per eV per atom. So large a change may come from a sharp peak, and is then unreliable."]}, "run_times": {"this_property": ["r²SCAN relaxation in a fixed cell, 3 runs (6 atoms, 1,024 k-points, spin-polarised, 1 step): 19 to 23 s each on 16 vCPUs (AMD EPYC), summing to 64 s.", "r²SCAN finite-difference Γ-point phonons with their ground state, 3 runs (6 atoms, 1,024 k-points, spin-polarised): 3.6 to 4.2 min each on 16 vCPUs (Intel Xeon), summing to 12 min.", "Together these used 3.4 vCPU-hours."]}}